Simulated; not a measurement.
{"formula": "BaRhO3", "space_group": "P6_3/mmc", "property": "relaxed structure and formation energy", "method": {"name": "r²SCAN", "program": "dft", "known_error": "On oxides and halides in our tests, it missed measured formation enthalpies by 0.07 eV per atom and volumes by 1% on average. Its competing phases and elements may have used any of our builds. Put on one zero, their energies agreed within 0.13 meV per atom in nine of ten, but about one magnetic run in fifty ended in another state."}, "notes": ["A learned potential took the relaxation's first steps, and DFT finished it. No distortion of lower symmetry was looked for, except any that an order of spins or orbitals brings, so the crystal may be unstable against one.", "The hull is built from a list of measured and predicted phases of these elements, in the same method. Most of those were relaxed by a learned potential and then loosely by DFT, which in a few left the potential's cell as it was.", "In our tests the cohesive energies of 22 transition metals missed by 0.4 eV per atom on average, and a compound carries its elements' errors in proportion.", "The states at the Fermi level are averaged over about 0.1 eV.", "A crystal with this formula and space group has been made, but this one began from another, predicted structure, and needn't have the same arrangement of atoms.", "The formation energy is relative to bcc Ba, fcc Rh and O₂ molecules.", "Without a U, r²SCAN can turn an insulating oxide or halide with moments into a metal.", "r²SCAN can give a metal moments that are too large, or that the real one lacks, and can choose the wrong order."], "caution": "Some of these results are doubtful; see the notes after them.", "values": {"formation_energy_eV_per_atom": -1.859, "energy_above_hull_meV_per_atom": 5, "cohesive_energy_eV_per_atom": 5.06, "band_gap_eV": 0.0, "states_at_fermi_level_per_eV_per_atom": 0.47, "unenhanced_sommerfeld_coefficient_mJ_per_K2_per_mol_of_atoms": 1.11, "density_g_per_cm3": 6.69, "volume_Å3_per_atom": 14.3, "magnetic_order": "ferromagnetic", "kind_of_order_is_decided_in_this_method": false, "net_moment_μB_per_formula_unit": 0.5, "dimensions_of_bonding": 3, "is_polar": false, "nearest_neighbours_Å": {"Rh–O": 2.0, "Ba–O": 2.88}, "neighbours": {"Ba": "12 O (6 at 2.88 and 6 at 3.05 Å) [BaO₁₂ anticuboctahedron]", "Rh": "6 O at 2.00 Å and 2 Rh at 2.49 Å [RhO₆ octahedron, angles 85 to 95°]", "O": "2 Rh at 2.00 Å (77° apart) and 4 Ba (2 at 2.88 and 2 at 3.05 Å)"}, "shortest_distances_of_other_pairs_Å": {"Ba–Rh": 3.55}, "lowest_mixture_of_other_formulas": [{"formula": "Ba6Rh5O16", "space_group": "Cmce", "share_of_atoms": 0.9, "formation_energy_eV_per_atom": -1.955, "structure_is_by_analogy": true}, {"formula": "RhO2", "space_group": "P4_2/mnm", "share_of_atoms": 0.1, "formation_energy_eV_per_atom": -0.956, "structure_is_from": "the Materials Project"}], "energy_above_that_mixture_meV_per_atom": -4}, "structure": {"cell": {"a": 5.757, "c": 4.983}, "sites": [["Ba", "2c", "1/3", "2/3", 0.25], ["Rh", "2a", 0, 0, 0], ["O", "6h", 0.8426, 0.6852, 0.25]], "relaxed_in": "r²SCAN", "before_relaxation": {"source": "a calculated one from the Alexandria database", "space_group": "P6_3/mmc", "cell": {"a": 5.837, "c": 5.063}, "sites": [["Ba", "2c", "1/3", "2/3", 0.25], ["Rh", "2a", 0, 0, 0], ["O", "6h", 0.8422, 0.6844, 0.25]]}}, "notes_on_the_results": {"notes": ["In a separate calculation of its elastic constants at 0 K, a strain lowered the structure's energy, so it came out mechanically unstable. These values are for it undistorted.", "Through its 12 O, Ba shares faces with 8 Ba and 6 Rh, and corners with 6 Ba and 6 Rh. Through its 6 O, Rh shares faces with 6 Ba and 2 Rh, and corners with 6 Ba.", "The crystal lies 5 meV per atom above another structure of this formula, one from our own calculations in space group Pnma. That structure has a formation energy of −1.864 eV per atom and 14.5 Å³ per atom, and is listed with 20 atoms in its primitive cell. On its own mesh of k-points, that structure's gap is zero in r²SCAN (a full calculation may find another magnetic order, and a gap that differs by about 1 eV).", "The relaxed crystal is itself among the listed phases.", "The magnetic order is undecided, since the lowest states are too close to rank with confidence.", "The Rh ions lie on a symmetry axis and, by a rough count from the net moment, may have their d level partly filled, and no run started from a Jahn–Teller distortion that alternates from ion to ion. So r²SCAN could have missed a gap that needs such a distortion, or an order of the orbitals or charges."]}, "run_times": {"relaxation_and_ground_state": ["The learned potential PET-MAD, first guess at the structure, which DFT may not use (10 atoms): 11 s on 4 vCPUs (AMD EPYC).", "r²SCAN single point, 13 runs: from 5 s (10 atoms, 150 k-points, light settings) to 36 s (10 atoms, 810 k-points, spin-polarised) on 4 vCPUs (AMD EPYC), summing to 3.1 min.", "r²SCAN single point, 5 runs (spin-polarised): from 7 s (20 atoms, 108 k-points, light settings) to 27 s (20 atoms, 500 k-points) on 16 vCPUs (AMD EPYC), summing to 73 s.", "r²SCAN relaxation, 8 runs: from 7 s (10 atoms, 392 k-points, 4 steps) to 52 s (20 atoms, 500 k-points, spin-polarised, 5 steps) on 16 vCPUs (AMD EPYC), summing to 2.6 min.", "r²SCAN single point with band energies (10 atoms, 10×10×10 k-mesh, bands at 147 k-points, spin-polarised): 9 s on 16 vCPUs (AMD EPYC).", "Together these used 77 vCPU-minutes."]}}